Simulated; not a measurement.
{"formula": "Na3LaCe2Se6", "space_group": "C2/m", "property": "refractive index and optical absorption", "method": {"name": "r²SCAN+rVV10 by independent particles, moved to HSE06's gap, without excitons, local fields, phonons or spin–orbit coupling", "program": "dft", "known_error": "We have no test on magnets, and in our tests on 54 other crystals with direct gaps over 1.2 eV, it missed the refractive index measured below the gap by 3% on average."}, "notes": ["Spin–orbit coupling, which is left out, splits a partly filled f shell, and may change the gap and this spectrum markedly.", "The onsets share the error of HSE06's gap. We have no test on such magnets, and in our tests on 44 magnetic insulators of 3d metals HSE06 missed the measured gap by 0.7 eV on average.", "Coordinates of k are in the reciprocal axes of the conventional cell.", "The remaining notes are on the crystal's structure and ground state.", "r²SCAN leaves the 4f electron of trivalent Ce at the Fermi level, which can make an insulator a metal. A partly filled 4f shell has several states in r²SCAN, and a calculation can end in one that is up to 0.1 eV per atom above the lowest.", "r²SCAN+rVV10 can choose the wrong magnetic order, or give one to a crystal that really has none."], "caution": "Some of these results are doubtful; see the notes after them.", "structure": {"cell": {"a": 7.479, "b": 12.954, "c": 7.28, "beta": 110.03}, "sites": [["Na", "2a", 0, 0, 0], ["Na", "4g", 0, 0.3332, 0], ["La", "2d", 0, 0.5, 0.5], ["Ce", "4h", 0, 0.1667, 0.5], ["Se", "4i", 0.2444, 0, 0.7413], ["Se", "8j", 0.2483, 0.332, 0.7407]], "relaxed_in": "r²SCAN+rVV10", "starting_structure": "a calculated one from the Alexandria database"}, "values": {"refractive_index_at_long_wavelengths": 2.15, "electronic_permittivity": 4.63, "refractive_index_at_589_nm": 2.23, "refractive_index_at_589_nm_by_polarisation": {"perpendicular to the ab plane": 2.14, "along b": 2.27, "along a": 2.27}, "birefringence_at_long_wavelengths": 0.106, "birefringence_at_589_nm": 0.123, "abbe_number": 22, "onset_of_direct_absorption_at_1_per_μm_eV": 3.12, "onset_above_band_gap_eV": 0.25, "onset_of_direct_absorption_at_10_per_μm_eV": 4.98, "direct_absorption_at_589_nm_per_μm": 0, "efficiency_of_an_ideal_solar_cell_0.5_μm_thick_by_direct_absorption_percent": 2.1}, "ground_state": {"method": "r²SCAN+rVV10", "program": "dft", "energy_above_hull_meV_per_atom": 0, "magnetic_order": "antiferromagnetic", "kind_of_order_is_decided_in_this_method": false}, "notes_on_the_results": {"notes": ["Every transition is moved up by 2.10 eV, which makes the least direct gap 3.09 eV, as in HSE06. The band gap in HSE06 is 2.88 eV, and without phonons nothing is absorbed between the two.", "The transition across r²SCAN+rVV10's least direct gap, at the zone-boundary point k = (0, 1, 0), is weak: its Kane energy 2|p|²/m is 0.02 eV, as a mean over polarisations. The first transition at that point whose mean Kane energy is 1 eV or more lies 2.07 eV higher.", "Some polarisation reaches 1 per μm at 3.12 eV, and at 3.81 eV all of them do, a spread of 0.69 eV. The first polarisation lies along b and the last nearly perpendicular to the ab plane, 90° apart. In between, the strongest absorption falls back to 0.64 per μm, at 3.30 eV.", "Up to 10 eV, the mean ε₂, smoothed by 0.1 eV, has peaks of 7.6 at 5.7 eV and 9.4 at 8.3 eV.", "Sunlight (AM1.5G) offers 2.6 mA/cm² above the band gap of 2.88 eV, of which a film 500 nm thick on a mirror, with no reflection at its front, absorbs 0.9 by direct transitions. With only the radiative loss of a perfect absorber with that gap, a film's efficiency would be 2.1%. That is as uncertain as the absorption near the edge.", "The shift exceeds the gap that it corrects, so the strength of the absorption near the edge is uncertain. Where that absorption is strong, the index is uncertain too, even at long wavelengths. In a magnet one shift for all transitions is crude, and those within an ion's own shell, which colour many such crystals, are missing. r²SCAN+rVV10 misplaces the f levels of La and Ce, so the transitions from or to them are unreliable.", "The remaining notes are on the crystal's structure and ground state.", "The magnetic order is undecided, since the lowest states are too close to rank with confidence.", "The gap depends on the order: in r²SCAN+rVV10 and on the same k-points, another state, with a net moment of 2.0 μB per formula unit, has a gap that is 0.11 eV narrower.", "Beside the open 4f shell of trivalent Ce, the gap in r²SCAN+rVV10 usually opens at the 4f levels, and one of this size was typically a third of HSE06's in our tests."]}, "run_times": {"this_property": ["HSE06 single point with band energies (12 atoms, 3×3×3 k-mesh, bands at 6 k-points, spin-polarised): 8.2 min on 16 vCPUs (Intel Xeon).", "r²SCAN+rVV10 single point with independent-particle optics, 2 runs (12 atoms, 5×5×5 k-mesh, spin-polarised): 95 s (1 k-point for the optics, 55 empty bands) and 16 min (96 empty bands, k·p interpolation between the k-points) on 16 vCPUs (Intel Xeon).", "Together these used 6.8 vCPU-hours."]}}